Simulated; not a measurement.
{"title": "Selective deposition: a molecule's loss from a full layer of aniline on bare C54-TiSi₂(001), by H₂O [water]", "notation": "A star marks what is bound to the surface. Where an atom or a bond is called the face's, it may be the layer's.", "scope": "Only a few sorts of loss were searched, and “the by-product” is whatever leaves the layer. The co-reactant has to react within the layer. Any that splits elsewhere on the metal and diffuses in is left out. No other isomer of what leaves was searched.", "series": [{"series": "Selective deposition: a molecule's loss from a layer of aniline on each surface, by H₂O [water]", "what_changes": "the surface"}, {"series": "Selective deposition: a molecule's loss from a layer of each inhibitor on bare C54-TiSi₂(001), by H₂O [water]", "what_changes": "the inhibitor"}, {"series": "Selective deposition: a molecule's loss from a layer of aniline on bare C54-TiSi₂(001), by each co-reactant", "what_changes": "the co-reactant"}], "method": {"slab": "The slab was cut from the bulk crystal, with 4 atomic layers. The lowest 2 are held at the bulk's places. It carries a layer of C₆H₆N and H from aniline, held by N–Ti bonds (aniline → C₆H₆N* + H*), with 7 in the cell, or 4.5 per nm². Learned potentials proposed that packing, and it's full by our own criterion. For each sort of loss up to three molecules were tried, from the half that the potential finds better held (or the nearest pairs, for a disulfide), and the easiest is given. A weaker one may go sooner, and the last ones later. For this record DFT relaxed all but the 48 held atoms of the slab's 194 (Ti₃₂Si₆₄C₄₂H₄₉N₇), in a periodic cell of 12.55 by 12.62 Å at 98° (1.57 nm²) that is 30 Å high.", "dft": "Plane-wave PAW DFT, with a cutoff of 540 eV (around which the plane waves fade out), a 2×2 mesh of k-points shifted from Γ by 0.5 and 0.5 of a step, Gaussian smearing of 0.2 eV and a dipole correction. Each gas is one molecule in a box, at the same cutoff. Structures were converged on r²SCAN+rVV10's own forces, to 0.03 eV/Å unless a doubt says otherwise, by our optimiser, in which a learned potential only chooses the next point. Each energy is then a single point with a search for lower electronic states, magnetic ones included. The values in optB88-vdW, rev-vdW-DF2 and RPBE are such single points on r²SCAN+rVV10's structures, and not those methods' own minima or saddles. RPBE has no dispersion term, so can put a state that dispersion binds, as it does a large adsorbed molecule, far too high.", "search_for_poses": "The bound state is the lowest unreacted one that the searches for reactions met, so only places near the reacting sites were tried.", "search_for_reactions": "The sorts of reaction were chosen by rule, from the molecule's groups and the face's sites. Each was searched with the potential PET-MAD (PET-MAD-S 1.6, learned from r²SCAN without spin), with D3(BJ) added, from many docked starts at a few sites of each kind, by climbing from half-made bonds and by driving them. DFT followed the likeliest paths of the likeliest sorts, going by their tops and by how firmly their products are held. A product is its own path's, and a lower one may lie at another site. A saddle has a negative curvature in DFT, and was followed down on both sides. No barrier was searched for between the gas, the bound state and a path's own start. A lower path, or another reaction altogether, may exist.", "warnings": "The optimiser's points go through the program's interface for dynamics, which can warn of a trajectory's energy whenever the search jumps to an unrelated structure. A real change of electronic state at a given structure shows against its single point, and is then listed as a doubt.", "states": "All of these are r²SCAN+rVV10's, unless a key names another method. An atom's number is its place in the cell, and a bonded neighbour is any atom within about 1.3 times the sum of the covalent radii, which at a saddle can be a mere contact. Energies count from the surface before the step, with any arriving gas far away. An imaginary wavenumber is from DFT's curvature along a direction that the optimiser's model gave, so its size is a lower limit. Where a molecule has no bound empty level, its LUMO is a state of its box. A d band's centre is taken from 10 eV below the Fermi level to 5 eV above. The dipole is the whole cell's, and is positive where its positive end is on top. Lists of vibrations hold the other atoms still, and so can give a smaller imaginary one. Positions are those of the molecule and the atoms that hold it, with the vacuum along +z."}, "known_errors": ["This method's transition states missed our check against measurements: r²SCAN+rVV10 put 18 of 19, mostly of small molecules on silicon and metals, lower against the gas than experiments do, and was off by 0.38 eV on average (76% of their mean size, or 3.7 decades in a rate at 250 °C), and rev-vdW-DF2 by 0.30 eV (59%). A second check judged r²SCAN+rVV10's mean errors by pass marks that we fixed beforehand. Its measurements are mostly of small molecules, and its desorptions mostly of weakly bound ones, near 200 K. The 55 free-energy barriers to desorption from metals were 22% off, mostly too high, which passes, but is no better than guessing one value for all (rev-vdW-DF2 was 30% off, mostly too low, and misses). Without Au and Ag r²SCAN+rVV10's error is 32%, which would miss. The 31 on bare oxides and graphite were 18% off, which passes (rev-vdW-DF2 was 29% off, and misses). The 20 prefactors of desorption were 1.5 decades off, mostly too high, which only just passes, but is no better than guessing one value for all. The 16 free-energy barriers to a first reaction on metals were 26% off, mostly too low, which misses (rev-vdW-DF2 was 26% off, mostly too low, and misses). The 14 free-energy barriers to a layer's decomposition on metals were 51% off, mostly too high, which misses, and is no better than guessing one value for all (rev-vdW-DF2 was 50% off, and misses). The worst was four times too high, in a perfect layer that left its fragments no free site, and 3 more layers gave no value. The 10 chances that a precursor reacts at a collision were 4.2 decades off, too high in 8, which misses, and is no better than guessing one value for all (rev-vdW-DF2 was 4.0 decades off, too high in 8, and misses). About half of those references are our estimates from the dose that saturates a face, whereas the calculation is for its best site. The 12 chances that H₂ or CH₄ reacts at a collision with a metal were 1.6 decades off, too high in 12, which passes (rev-vdW-DF2 was 1.0 decades off, too high in 10, and passes). The 43 full layers' densities were 27% off, which misses. On metals the outcome was right for 42 of 43 molecules that react on heating, and 18 of 27 that leave whole, which misses. Another 5 of its slowest cases hadn't ended. No rate was checked for a precursor of Mo, Ru or Hf, on a native oxide, or for any precursor on a layer.", "Outside the rates, energies are electronic ones, extrapolated to no smearing, with no zero-point, thermal or entropy terms and no spin–orbit coupling. They hold for this slab and coverage, and the slab's size wasn't varied for this case.", "The layer is one small, perfect patch, and its neighbours' rearranging adds noise to every energy. A molecule beside a gap, a step or an earlier loss may go much sooner. One that has made further bonds to the face or to its neighbours, which this layer leaves out, may go much later.", "These are calculated steps on ideal slabs, and no forecast of whether or where a film grows, even where the methods agree. A rule that we built on such steps called 22 of 50 published cases of selective deposition rightly (44%), where always saying “no selectivity” gets 25.", "The TiSi₂(001) slab isn't in its lowest form. The values here count from the slab as it was prepared, unless they say otherwise. We didn't test whether a state has taken a lower form."], "doubts": ["Some of these results are doubtful; see the notes after them."], "binding": {"value": {"quantity": "adsorption energy, which is negative where it binds. With its sign turned it's the barrier to desorption, if none lies in the way of adsorption", "eV": {"r²SCAN+rVV10": -0.93, "optB88-vdW": -0.8, "rev-vdW-DF2": -0.74, "RPBE": -0.03}, "agreement": "The slab's 3 methods with dispersion agree on the sign, and span 0.19 eV, or 20% of r²SCAN+rVV10's value."}, "held_by": "1 bond between its O and the face's Ti", "shortest_distances_Å": {"its O to the face's Ti": 2.2}, "states": {"the surface alone": {"bonded_neighbours_Å": {"Ti77": "H138 1.95, H152 1.97, 8 Si at 2.57 to 2.89"}, "bader_charges_e": {"Ti77": 1.33}, "work_function_eV": 3.91, "d_band_centres_from_the_fermi_level_eV": {"Ti77": 0.56}, "dipole_e_Å": -0.02}, "the free molecule": {"bonded_neighbours_Å": {"O195": "H196 0.96, H197 0.96", "H196": "O195 0.96"}, "bader_charges_e": {"O195": -1.13, "H196": 0.57}, "homo_lumo_gap_eV": {"r²SCAN+rVV10": 7.22}}, "the bound molecule": {"bonded_neighbours_Å": {"Ti77": "H138 2.02, H152 2.12, O195 2.20, 8 Si at 2.64 to 2.92", "O195": "H196 0.97, H197 0.98, Ti77 2.20", "H196": "O195 0.97"}, "bader_charges_e": {"Ti77": 1.43, "O195": -1.24, "H196": 0.62, "sum over the atoms from the gas": 0.0}, "work_function_eV": 3.78, "dipole_e_Å": 0.09}}, "vibrations": {"method": "r²SCAN+rVV10, harmonic, with imaginary wavenumbers written as negative", "moving_atoms": "H3O", "zero_point_energy_less_the_reactants_eV": 0.1, "wavenumbers_per_cm": [3697, 3512, 1815, 1609, 663, 634, 609, 471, 335, 304, 197, 170]}, "positions_Å": "Ti77 4.89 3.84 12.63; O195 4.95 3.39 14.78; H196 5.31 4.03 15.41; H197 4.24 2.89 15.22"}, "reactions": [{"sort": "the group's replacement by the co-reactant", "equation": "C₆H₆N* + H₂O → aniline + OH*", "reacting_bonds": {"where_the_path's_search_began": "at a Ti atom bonded to one N, eight Si and two Ti, for the third molecule that was tried", "bonds_to_form": ["H196–N125"], "bonds_to_break": ["O195–H196"], "pairs_that_the_search_drew_together": ["O195–Ti75"], "bonds_free_to_break_or_stay": ["N125–Ti75"]}, "outcome": "One saddle was found on the path.", "doubts": ["Some of these results are doubtful; see the notes after them."], "values": [{"quantity": "barrier, from the bound molecule to the highest saddle", "eV": {"r²SCAN+rVV10": 0.97, "optB88-vdW": 0.89, "rev-vdW-DF2": 0.83, "RPBE": 0.84}, "agreement": "The slab's 3 methods with dispersion span 0.14 eV, or 14% of r²SCAN+rVV10's value."}, {"quantity": "energy of the highest saddle, from the reactants apart", "eV": {"r²SCAN+rVV10": 0.04, "optB88-vdW": 0.08, "rev-vdW-DF2": 0.09, "RPBE": 0.81}, "agreement": "The slab's 3 methods with dispersion agree on the sign, and span 0.05 eV, about a value near zero. RPBE, without dispersion, has the same sign as r²SCAN+rVV10."}, {"quantity": "reaction energy with all the products on the surface, from the reactants apart", "eV": {"r²SCAN+rVV10": -0.85, "optB88-vdW": -0.72, "rev-vdW-DF2": -0.7, "RPBE": -0.01}, "agreement": "The slab's 3 methods with dispersion agree on the sign, and span 0.15 eV, or 18% of r²SCAN+rVV10's value."}, {"quantity": "reaction energy with the by-product in the gas, from the reactants apart", "eV": {"r²SCAN+rVV10": 0.77, "optB88-vdW": 0.99, "rev-vdW-DF2": 0.78, "RPBE": -0.55}, "agreement": "The slab's 3 methods with dispersion agree on the sign, and span 0.22 eV, or 29% of r²SCAN+rVV10's value. RPBE, without dispersion, has the opposite sign to r²SCAN+rVV10."}, {"quantity": "desorption energy of the by-product, which includes the surface's relaxation afterwards, with no barrier searched for", "eV": {"r²SCAN+rVV10": 1.63, "optB88-vdW": 1.71, "rev-vdW-DF2": 1.48, "RPBE": -0.54}, "agreement": "The slab's 3 methods with dispersion agree on the sign, and span 0.23 eV, or 14% of r²SCAN+rVV10's value. RPBE, without dispersion, has the opposite sign to r²SCAN+rVV10."}], "states": [{"state": "the path's start", "is": "a minimum", "energy_eV": -0.12, "lengths_Å": {"H196–N125": 1.9, "O195–H196": 0.97, "O195–Ti75": 3.79, "N125–Ti75": 1.99}}, {"state": "the saddle", "is": "a saddle", "energy_eV": 0.04, "lengths_Å": {"H196–N125": 1.85, "O195–H196": 0.98, "O195–Ti75": 3.58, "N125–Ti75": 2.01}, "angles_deg": {"O195–H196–N125": 162, "Ti75–N125–H196": 99}, "imaginary_wavenumber_per_cm": 77, "bonded_neighbours_Å": {"Ti75": "N125 2.01, 8 Si at 2.61 to 2.90", "N125": "H132 1.02, C126 1.39, Ti75 2.01", "O195": "H197 0.98, H196 0.98", "H196": "O195 0.98"}, "bader_charges_e": {"Ti75": 1.44, "N125": -1.31, "O195": -1.24, "H196": 0.61}, "work_function_eV": 3.87, "dipole_e_Å": 0.02, "other_bonds_since_the_reactants": "Ti79–H166 formed"}, {"state": "the path's end", "is": "a minimum", "energy_eV": -0.85, "lengths_Å": {"H196–N125": 1.03, "O195–H196": 1.86, "O195–Ti75": 3.4, "N125–Ti75": 2.26}, "bonded_neighbours_Å": {"Ti75": "N125 2.26, 8 Si at 2.58 to 2.87", "N125": "H132 1.03, H196 1.03, C126 1.45, Ti75 2.26", "O195": "H197 0.98, Si84 1.72", "H196": "N125 1.03"}, "bader_charges_e": {"Ti75": 1.36, "N125": -1.21, "O195": -1.46, "H196": 0.45}, "work_function_eV": 3.77, "dipole_e_Å": 0.1, "other_bonds_since_the_reactants": "Ti79–H166 and Si84–O195 formed"}, {"state": "the surface after the step", "is": "a minimum", "lengths_Å": {"O195–Ti75": 3.3}, "bonded_neighbours_Å": {"Ti75": "8 Si at 2.50 to 2.82", "O195": "H197 0.97, Si84 1.70"}, "bader_charges_e": {"Ti75": 1.23, "O195": -1.45}, "work_function_eV": 3.92, "dipole_e_Å": -0.03, "other_bonds_since_the_reactants": "Ti79–H166 and Si84–O195 formed"}, {"state": "the leaving gas", "is": "a molecule of C₆H₇N", "lengths_Å": {"H196–N125": 1.01}, "bonded_neighbours_Å": {"N125": "H132 1.01, H196 1.01, C126 1.39", "H196": "N125 1.01"}, "bader_charges_e": {"N125": -1.15, "H196": 0.39}, "homo_lumo_gap_eV": {"r²SCAN+rVV10": 4.29}}], "vibrations_at_its_top": {"method": "r²SCAN+rVV10, harmonic, with imaginary wavenumbers written as negative", "moving_atoms": "C6H11N2OSi", "zero_point_energy_less_the_reactants_eV": 0.07, "wavenumbers_per_cm": [3473, 3393, 3363, 3344, 3215, 3201, 3175, 3159, 3156, 3140, 1831, 1625, 1611, 1599, 1515, 1488, 1388, 1363, 1332, 1316, 1270, 1240, 1190, 1173, 1099, 1046, 1015, 989, 968, 896, 875, 869, 825, 791, 765, 716, 700, 668, 655, 635, 625, 600, 596, 520, 472, 451, 438, 432, 414, 311, 293, 270, 262, 242, 193, 176, 172, 141, 117, 97, 74, 53, -55]}, "positions_Å": {"the saddle": "Ti75 9.33 5.39 12.55; N125 8.80 5.20 14.48; C126 9.08 4.62 15.72; C127 10.19 3.79 15.91; C128 10.44 3.24 17.16; C129 9.62 3.54 18.24; C130 8.52 4.37 18.06; C131 8.25 4.91 16.81; H132 7.81 5.45 14.50; H133 10.82 3.54 15.07; H134 11.28 2.58 17.29; H135 9.82 3.10 19.21; H136 7.86 4.60 18.89; H137 7.39 5.55 16.67; O195 8.43 7.95 14.89; H196 8.67 6.99 14.91; H197 7.45 8.02 14.93", "the surface after the step": "Ti75 9.39 5.41 12.33; Si84 8.39 7.79 12.68; O195 8.51 7.85 14.37; H197 7.65 8.00 14.80"}, "notes_on_the_results": {"doubts": ["The path's start lies 0.81 eV above the adsorbed complex. No path up to it was converged, so a higher saddle may lie there.", "Another proposed path, which might be lower, came to nothing in DFT. It reacted in another way first.", "At the saddle none of the step's own bonds is clearly forming or breaking: each is either well beyond a bond's length or little changed by the unstable mode, in which O195 moves most. So it's either a very loose saddle or that of another motion on the way, such as a group's turning. Values that rest on it are this path's, and a better path may lie lower."]}}], "rates": {"about": "Rates are by transition-state theory, from each named method's energies on r²SCAN+rVV10's structures, with a value for each temperature. The spread is the range of the methods' logarithms. rev-vdW-DF2 and optB88-vdW are close kin, so their agreement shows little. Gases are ideal, with their translation, rigid rotation, symmetry number and spin. Calculated vibrations are r²SCAN+rVV10's harmonic ones, of the whole molecule and of the surface's light atoms that it engages. A small imaginary one counts as real, and any under 50 cm⁻¹ is raised to that. Every site is taken to cover 0.2 nm², to match the calculated one, to ignore its neighbours and to trap each molecule that strikes it while it's empty. Desorption follows from that by detailed balance. “At once” marks a constant over kT/h, about 10¹³ s⁻¹, where this theory fails and no spread is given. A reaction's rate is how fast an unreacted site is converted for good, if that were its only reaction. A layer's group that leaves as a molecule counts as lost only once it's in the gas. The rate includes the wait for a molecule, so it can't exceed the collisions, and methods that all reach that limit may still differ on the barrier. Tunnelling, other conformers and a weakly bound molecule's free gliding are left out, so the spread isn't the whole error. These are single steps on an ideal face, and not rates of growth.", "celsius": [150, 250, 350, 450], "gas_pressure_Pa": 10, "log10_collisions_with_a_site_per_second": [4.8, 4.7, 4.7, 4.7], "the_whole_molecule": {"vibrations": "calculated", "entropy_of_adsorption_J_per_mol_K_at_250_C_and_1_bar": -149, "desorption": {"log10_prefactor_per_second_at_250_C": 16.3, "arrhenius_activation_energy_eV_at_250_C": {"r²SCAN+rVV10": 0.83, "rev-vdW-DF2": 0.64, "optB88-vdW": 0.7}, "log10_rate_constant_per_second": {"r²SCAN+rVV10": [6.5, 8.4, 9.6, 10.5], "rev-vdW-DF2": [8.7, 10.2, 11.2, 11.8], "optB88-vdW": [7.9, 9.6, 10.6, 11.4], "spread": [2.2, 1.8, 1.6, 1.3]}}, "log10_share_of_sites_taken_if_it_did_not_react": {"r²SCAN+rVV10": [-1.7, -3.6, -4.9, -5.9], "rev-vdW-DF2": [-3.9, -5.5, -6.5, -7.2], "optB88-vdW": [-3.2, -4.8, -5.9, -6.7], "spread": [2.2, 1.9, 1.6, 1.3]}}, "reactions": [{"equation": "C₆H₆N* + H₂O → aniline + OH*", "vibrations": "calculated", "over_its_transition_state_from_the_bound_molecule": {"log10_prefactor_per_second_at_250_C": 12.6, "arrhenius_activation_energy_eV_at_250_C": {"r²SCAN+rVV10": 0.95, "rev-vdW-DF2": 0.8, "optB88-vdW": 0.86}, "log10_rate_constant_per_second": {"r²SCAN+rVV10": [1.4, 3.5, 5.0, 6.0], "rev-vdW-DF2": [3.1, 4.9, 6.1, 7.0], "optB88-vdW": [2.4, 4.3, 5.7, 6.6], "spread": [1.7, 1.4, 1.1, 1.0]}}, "log10_reverse_rate_constant_per_second": {"r²SCAN+rVV10": [2.9, 4.9, 6.2, 7.2], "rev-vdW-DF2": [4.2, 5.9, 7.1, 7.9], "optB88-vdW": [4.0, 5.8, 7.0, 7.8], "spread": [1.3, 1.0, 0.9, 0.7]}, "desorption_of_its_by_product": {"log10_prefactor_per_second_at_250_C": 18.4, "arrhenius_activation_energy_eV_at_250_C": {"r²SCAN+rVV10": 1.52, "rev-vdW-DF2": 1.37, "optB88-vdW": 1.6}, "log10_rate_constant_per_second": {"r²SCAN+rVV10": [0.2, 3.7, 6.0, 7.7], "rev-vdW-DF2": [2.0, 5.1, 7.2, 8.8], "optB88-vdW": [-0.8, 2.9, 5.4, 7.1], "spread": [2.8, 2.2, 1.8, 1.7]}}, "log10_chance_that_a_colliding_molecule_reacts_before_it_leaves": {"r²SCAN+rVV10": [-7.8, -6.0, -5.0, -4.6], "rev-vdW-DF2": [-7.9, -6.1, -5.2, -4.9], "optB88-vdW": [-10.4, -8.1, -6.6, -5.5], "spread": [2.6, 2.1, 1.6, 0.9]}, "log10_rate_per_site_per_second": {"r²SCAN+rVV10": [-3.0, -1.3, -0.3, 0.1], "rev-vdW-DF2": [-3.1, -1.4, -0.5, -0.2], "optB88-vdW": [-5.6, -3.4, -1.9, -0.9], "spread": [2.6, 2.1, 1.6, 1.0]}}]}, "notes_on_the_results": {"doubts": ["This four-layer slab takes a slight (2×1) distortion, which is calculated and not a measured one.", "The layer is crowded, in that its weakest molecule gains 0.7 eV less than a lone one in r²SCAN+rVV10. Any one molecule's loss can relieve that, so a fast loss may only thin the layer."]}, "run_times": ["r²SCAN+rVV10 relaxation, with the learned potential PET-MAD choosing the steps, 6 runs (183 to 197 atoms): 149 to 1,207 s each on 16 vCPUs (AMD EPYC, Intel Xeon).", "r²SCAN+rVV10 single point, with a search for lower electronic states, 9 runs (183 to 197 atoms): 897 to 3,107 s each on 16 vCPUs (AMD EPYC, Intel Xeon).", "r²SCAN+rVV10 relaxation of a molecule in the DFT code, with the learned potential PET-MAD choosing the steps, 2 runs (3 to 14 atoms): 14 to 108 s each on 8 vCPUs (AMD EPYC, Intel Xeon).", "r²SCAN+rVV10 single point of a molecule in the DFT code, with a search for lower electronic states, 2 runs (3 to 14 atoms): 15 to 153 s each on 8 vCPUs (AMD EPYC, Intel Xeon).", "search for the step's paths with the learned potential PET-MAD and D3(BJ) (197 atoms): 8,440 s on 32 vCPUs (Intel Xeon).", "r²SCAN+rVV10 search for saddles and their ends in the DFT code, with the learned potential PET-MAD choosing the steps (197 atoms): 4,728 s on 16 vCPUs (AMD EPYC).", "anneals by molecular dynamics, and relaxations with a learned potential, and not DFT (183 atoms): 55 s on one shared H100.", "rev-vdW-DF2 single point of a molecule in the DFT code, with a search for lower electronic states, 2 runs (3 to 14 atoms): 9 to 28 s each on 8 vCPUs (AMD EPYC).", "optB88-vdW single point of a molecule in the DFT code, with a search for lower electronic states, 2 runs (3 to 14 atoms): 16 to 30 s each on 8 vCPUs (AMD EPYC).", "RPBE single point of a molecule in the DFT code, with a search for lower electronic states, 2 runs (3 to 14 atoms): 6 to 16 s each on 8 vCPUs (AMD EPYC).", "rev-vdW-DF2 single point, with a search for lower electronic states (194 atoms): 371 s on 16 vCPUs (AMD EPYC).", "optB88-vdW single point, with a search for lower electronic states (194 atoms): 1,446 s on 16 vCPUs (Intel Xeon).", "RPBE single point, with a search for lower electronic states (194 atoms): 440 s on 16 vCPUs (AMD EPYC).", "rev-vdW-DF2 single points on 4 structures in the DFT code, with a search for lower electronic states (197 atoms): 6,354 s on 16 vCPUs (Intel Xeon).", "optB88-vdW single points on 4 structures in the DFT code, with a search for lower electronic states (197 atoms): 5,205 s on 16 vCPUs (Intel Xeon).", "RPBE single points on 4 structures in the DFT code, with a search for lower electronic states (197 atoms): 3,888 s on 16 vCPUs (Intel Xeon).", "r²SCAN+rVV10 force constants by finite differences in the DFT code, 11 runs (183 to 197 atoms): 923 to 9,772 s each on 16 vCPUs (Intel Xeon).", "r²SCAN+rVV10 force constants by finite differences in the DFT code, 2 runs (3 to 14 atoms): 57 to 414 s each on 8 vCPUs (AMD EPYC)."]}